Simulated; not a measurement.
{"series": "added Cl, on bare diamond(100), with symmetric dimers (2×1)", "what_changes": "the coverage", "about": "These values are gathered from the members' own records, and the series may have further members that aren't given here. A pair of members is compared in the methods that have both. The methods disagree on it if two put it in opposite orders, each by more than any stated margin, and it's otherwise too close to tell if one is within that margin. Signs are counted likewise. A percentage is null where the mean size is within the margin. Agreement between methods doesn't show that they're right.", "quantities": [{"quantity": "the mean energy of 1/2 Cl₂(g) → Cl(surface), in eV", "methods_and_checks": ["r²SCAN+rVV10, on the lowest structures that a search on learned potentials and DFT's relaxations found. A mean or a change counts from the starting surface. RPBE, rev-vdW-DF2 and HSE06 are single points on the r²SCAN+rVV10 structures and lattice, and of those only rev-vdW-DF2 has dispersion. The cell keeps the untreated lattice, so a modified layer can be strained. Energies have no zero-point, thermal or spin–orbit terms, and none is a barrier. Against measurements, r²SCAN+rVV10 overbound atoms on metals by a mean 12% of their bonds (28% for halogens), where RPBE erred by 5%, and its shifts of levels were off by 38%. Both missed our marks. No binding energy was checked on a semiconductor."], "members": [{"member": "2.0 per nm², or 1/8 for each (1×1) cell of the unreconstructed face", "note": "The added atoms lie on the surface, and break none of its back bonds.", "r²SCAN+rVV10": -2.27, "RPBE": -1.69, "rev-vdW-DF2": -2.13, "HSE06": -2.05}, {"member": "4.0 per nm², or 1/4 for each (1×1) cell of the unreconstructed face", "note": "The added atoms lie on the surface, and break none of its back bonds.", "r²SCAN+rVV10": -2.28, "RPBE": -1.69, "rev-vdW-DF2": -2.13, "HSE06": -2.05}, {"member": "7.9 per nm², or 1/2 for each (1×1) cell of the unreconstructed face", "note": "The added atoms lie on the surface, and break none of its back bonds.", "r²SCAN+rVV10": -2.17, "RPBE": -1.52, "rev-vdW-DF2": -2.03, "HSE06": -1.94}, {"member": "11.9 per nm², or 3/4 for each (1×1) cell of the unreconstructed face", "note": "The added atoms lie on the surface, and break none of its back bonds.", "r²SCAN+rVV10": -1.48, "RPBE": -0.71, "rev-vdW-DF2": -1.28, "HSE06": -1.19}, {"member": "15.8 per nm², or 1 for each (1×1) cell of the unreconstructed face", "note": "Back bonds broken in the cell: 32. Added atoms that lie beneath a neighbour: 0. Atoms other than H, N, O, S and halogens that lie over 1.2 Å from the starting places that they best match: 30 C (up to 3.6 Å; 16 lifted by over 1.5 Å, and at most 3.4). With so many moved, another matching of the atoms could give far fewer broken and new bonds. New bonds among the surface's own atoms: 16 C–C.", "r²SCAN+rVV10": -1.07, "RPBE": -0.62, "rev-vdW-DF2": -0.91, "HSE06": -0.75}, {"member": "19.8 per nm², or 5/4 for each (1×1) cell of the unreconstructed face", "note": "Back bonds broken in the cell: 32. Added atoms that lie beneath a neighbour: 2. Atoms other than H, N, O, S and halogens that lie over 1.2 Å from the starting places that they best match: 30 C (up to 3.7 Å; 16 lifted by over 1.5 Å, and at most 3.5). With so many moved, another matching of the atoms could give far fewer broken and new bonds. New bonds among the surface's own atoms: 16 C–C.", "r²SCAN+rVV10": -0.79, "RPBE": -0.24, "rev-vdW-DF2": -0.67, "HSE06": -0.45}], "agreement": {"margin": 0.03, "all methods": {"on_each_member's_sign": {"agree": 6, "disagree": 0}, "on_each_pair's_order": {"agree": 14, "disagree": 0, "too_close_to_tell": 1}}, "RPBE against r²SCAN+rVV10": {"on_each_member's_sign": {"agree": 6, "disagree": 0}, "on_each_pair's_order": {"agree": 14, "disagree": 0, "too_close_to_tell": 1}, "mean_difference": 0.598, "mean_absolute_difference_as_percent_of_the_mean_size": 35.7, "mean_absolute_difference_in_changes_between_members_as_percent_of_their_mean_size": 16.3}, "rev-vdW-DF2 against r²SCAN+rVV10": {"on_each_member's_sign": {"agree": 6, "disagree": 0}, "on_each_pair's_order": {"agree": 14, "disagree": 0, "too_close_to_tell": 1}, "mean_difference": 0.152, "mean_absolute_difference_as_percent_of_the_mean_size": 9.0, "mean_absolute_difference_in_changes_between_members_as_percent_of_their_mean_size": 4.0}, "HSE06 against r²SCAN+rVV10": {"on_each_member's_sign": {"agree": 6, "disagree": 0}, "on_each_pair's_order": {"agree": 14, "disagree": 0, "too_close_to_tell": 1}, "mean_difference": 0.272, "mean_absolute_difference_as_percent_of_the_mean_size": 16.2, "mean_absolute_difference_in_changes_between_members_as_percent_of_their_mean_size": 7.9}}}, {"quantity": "the rise of the vacuum level over the slab's inside, in eV", "methods_and_checks": [{"for": ["2.0 per nm², or 1/8 for each (1×1) cell of the unreconstructed face", "4.0 per nm², or 1/4 for each (1×1) cell of the unreconstructed face", "7.9 per nm², or 1/2 for each (1×1) cell of the unreconstructed face", "11.9 per nm², or 3/4 for each (1×1) cell of the unreconstructed face"], "about": "r²SCAN+rVV10, on the lowest structures that a search on learned potentials and DFT's relaxations found. A mean or a change counts from the starting surface. RPBE, rev-vdW-DF2 and HSE06 are single points on the r²SCAN+rVV10 structures and lattice, and of those only rev-vdW-DF2 has dispersion. The cell keeps the untreated lattice, so a modified layer can be strained. Energies have no zero-point, thermal or spin–orbit terms, and none is a barrier. Against measurements, r²SCAN+rVV10 overbound atoms on metals by a mean 12% of their bonds (28% for halogens), where RPBE erred by 5%, and its shifts of levels were off by 38%. Both missed our marks. No binding energy was checked on a semiconductor."}, {"for": ["15.8 per nm², or 1 for each (1×1) cell of the unreconstructed face", "19.8 per nm², or 5/4 for each (1×1) cell of the unreconstructed face"], "about": "r²SCAN+rVV10, on the lowest structures that a search on learned potentials and DFT's relaxations found. A mean or a change counts from the starting surface. RPBE, rev-vdW-DF2 and HSE06 are single points on the r²SCAN+rVV10 structures and lattice, and of those only rev-vdW-DF2 has dispersion. The cell keeps the untreated lattice, so a modified layer can be strained. Energies have no zero-point, thermal or spin–orbit terms, and none is a barrier. Against measurements, r²SCAN+rVV10 overbound atoms on metals by a mean 12% of their bonds (28% for halogens), where RPBE erred by 5%, and its shifts of levels were off by 38%. Both missed our marks. No binding energy was checked on a semiconductor. A rebuilt layer's shift of levels depends on the structure that its search ended in, which all the methods share. In 76 such layers a second search moved it by a mean 22% (0.24 eV) in r²SCAN+rVV10, and by up to 2 eV, with a change of sign. It moved 78 plain overlayers' shifts by a mean 4%, and seven of those by 0.05 to 0.5 eV."}], "members": [{"member": "2.0 per nm², or 1/8 for each (1×1) cell of the unreconstructed face", "r²SCAN+rVV10": 0.08, "RPBE": 0.05, "rev-vdW-DF2": 0.02, "HSE06": 0.09}, {"member": "4.0 per nm², or 1/4 for each (1×1) cell of the unreconstructed face", "r²SCAN+rVV10": 0.14, "RPBE": 0.08, "rev-vdW-DF2": 0.01, "HSE06": 0.14}, {"member": "7.9 per nm², or 1/2 for each (1×1) cell of the unreconstructed face", "r²SCAN+rVV10": 0.18, "RPBE": 0.09, "rev-vdW-DF2": -0.01, "HSE06": 0.18}, {"member": "11.9 per nm², or 3/4 for each (1×1) cell of the unreconstructed face", "r²SCAN+rVV10": 0.01, "RPBE": -0.09, "rev-vdW-DF2": -0.19, "HSE06": 0.02}, {"member": "15.8 per nm², or 1 for each (1×1) cell of the unreconstructed face", "r²SCAN+rVV10": 0.27, "RPBE": 0.09, "rev-vdW-DF2": -0.09, "HSE06": 0.3}, {"member": "19.8 per nm², or 5/4 for each (1×1) cell of the unreconstructed face", "r²SCAN+rVV10": 0.25, "RPBE": 0.13, "rev-vdW-DF2": -0.01, "HSE06": 0.27}], "agreement": {"margin": 0.03, "all methods": {"on_each_member's_sign": {"agree": 0, "disagree": 1, "too_close_to_tell": 5}, "on_each_pair's_order": {"agree": 5, "disagree": 3, "too_close_to_tell": 7}}, "RPBE against r²SCAN+rVV10": {"on_each_member's_sign": {"agree": 5, "disagree": 0, "too_close_to_tell": 1}, "on_each_pair's_order": {"agree": 10, "disagree": 0, "too_close_to_tell": 5}, "mean_difference": -0.0967, "mean_absolute_difference_as_percent_of_the_mean_size": 62.4, "mean_absolute_difference_in_changes_between_members_as_percent_of_their_mean_size": 50.8}, "rev-vdW-DF2 against r²SCAN+rVV10": {"on_each_member's_sign": {"agree": 0, "disagree": 1, "too_close_to_tell": 5}, "on_each_pair's_order": {"agree": 5, "disagree": 3, "too_close_to_tell": 7}, "mean_difference": -0.2, "mean_absolute_difference_as_percent_of_the_mean_size": 129.0, "mean_absolute_difference_in_changes_between_members_as_percent_of_their_mean_size": 102.7}, "HSE06 against r²SCAN+rVV10": {"on_each_member's_sign": {"agree": 5, "disagree": 0, "too_close_to_tell": 1}, "on_each_pair's_order": {"agree": 14, "disagree": 0, "too_close_to_tell": 1}, "mean_difference": 0.0117, "mean_absolute_difference_as_percent_of_the_mean_size": 7.5, "mean_absolute_difference_in_changes_between_members_as_percent_of_their_mean_size": 11.4}}}, {"quantity": "the energy to take off CCl(g), in eV", "methods_and_checks": ["r²SCAN+rVV10. Each value is one local removal from the lowest structure that a search found, with ligands from within 5 Å. What stays behind was only relaxed, so a value is an upper bound, and can jump by several eV between members with the atom that was within reach and how well its hole heals. All the methods share those structures, so their agreement doesn't make such a jump a trend in etching. None has been checked against a measurement. RPBE, rev-vdW-DF2 and HSE06 are single points on the r²SCAN+rVV10 structures and lattice, and of those only rev-vdW-DF2 has dispersion. The cell keeps the untreated lattice, so a modified layer can be strained. Energies have no zero-point, thermal or spin–orbit terms, and none is a barrier."], "members": [{"member": "2.0 per nm², or 1/8 for each (1×1) cell of the unreconstructed face", "note": "Bonds cut: 3 C–C. It had 1 of its 1 ligand already. Its own record lists a doubt.", "r²SCAN+rVV10": 8.32, "RPBE": 7.41, "rev-vdW-DF2": 8.58, "HSE06": 8.48}, {"member": "4.0 per nm², or 1/4 for each (1×1) cell of the unreconstructed face", "note": "Bonds cut: 3 C–C. It had 1 of its 1 ligand already. Its own record lists a doubt.", "r²SCAN+rVV10": 8.4, "RPBE": 7.52, "rev-vdW-DF2": 8.69, "HSE06": 8.58}, {"member": "7.9 per nm², or 1/2 for each (1×1) cell of the unreconstructed face", "note": "Bonds cut: 3 C–C. It had 1 of its 1 ligand already. Its own record lists a doubt.", "r²SCAN+rVV10": 7.94, "RPBE": 6.88, "rev-vdW-DF2": 8.2, "HSE06": 8.15}, {"member": "11.9 per nm², or 3/4 for each (1×1) cell of the unreconstructed face", "note": "Bonds cut: 3 C–C and 1 C–Cl. It had none of its 1 ligand, and took 1 from other atoms.", "r²SCAN+rVV10": 6.2, "RPBE": 4.64, "rev-vdW-DF2": 5.97, "HSE06": 6.2}], "agreement": {"margin": 0.03, "all methods": {"on_each_member's_sign": {"agree": 4, "disagree": 0}, "on_each_pair's_order": {"agree": 6, "disagree": 0}}, "RPBE against r²SCAN+rVV10": {"on_each_member's_sign": {"agree": 4, "disagree": 0}, "on_each_pair's_order": {"agree": 6, "disagree": 0}, "mean_difference": -1.1, "mean_absolute_difference_as_percent_of_the_mean_size": 14.3, "mean_absolute_difference_in_changes_between_members_as_percent_of_their_mean_size": 31.4}, "rev-vdW-DF2 against r²SCAN+rVV10": {"on_each_member's_sign": {"agree": 4, "disagree": 0}, "on_each_pair's_order": {"agree": 6, "disagree": 0}, "mean_difference": 0.145, "mean_absolute_difference_as_percent_of_the_mean_size": 3.4, "mean_absolute_difference_in_changes_between_members_as_percent_of_their_mean_size": 22.3}, "HSE06 against r²SCAN+rVV10": {"on_each_member's_sign": {"agree": 4, "disagree": 0}, "on_each_pair's_order": {"agree": 6, "disagree": 0}, "mean_difference": 0.137, "mean_absolute_difference_as_percent_of_the_mean_size": 1.8, "mean_absolute_difference_in_changes_between_members_as_percent_of_their_mean_size": 9.3}}}, {"quantity": "the energy to take off CCl₂(g), in eV", "methods_and_checks": ["r²SCAN+rVV10. Each value is one local removal from the lowest structure that a search found, with ligands from within 5 Å. What stays behind was only relaxed, so a value is an upper bound, and can jump by several eV between members with the atom that was within reach and how well its hole heals. All the methods share those structures, so their agreement doesn't make such a jump a trend in etching. None has been checked against a measurement. RPBE, rev-vdW-DF2 and HSE06 are single points on the r²SCAN+rVV10 structures and lattice, and of those only rev-vdW-DF2 has dispersion. The cell keeps the untreated lattice, so a modified layer can be strained. Energies have no zero-point, thermal or spin–orbit terms, and none is a barrier."], "members": [{"member": "2.0 per nm², or 1/8 for each (1×1) cell of the unreconstructed face", "note": "Bonds cut: 3 C–C and 1 C–Cl. It had 1 of its 2 ligands, and took 1 from other atoms. Its own record lists a doubt.", "r²SCAN+rVV10": 9.12, "RPBE": 7.83, "rev-vdW-DF2": 9.27, "HSE06": 9.2}, {"member": "4.0 per nm², or 1/4 for each (1×1) cell of the unreconstructed face", "note": "Bonds cut: 3 C–C and 2 C–Cl. It had none of its 2 ligands, and took 2 from other atoms.", "r²SCAN+rVV10": 9.12, "RPBE": 7.56, "rev-vdW-DF2": 9.05, "HSE06": 9.04}, {"member": "7.9 per nm², or 1/2 for each (1×1) cell of the unreconstructed face", "note": "Bonds cut: 3 C–C and 1 C–Cl. It had 1 of its 2 ligands, and took 1 from other atoms. Its own record lists a doubt.", "r²SCAN+rVV10": 8.16, "RPBE": 6.58, "rev-vdW-DF2": 8.42, "HSE06": 8.19}, {"member": "11.9 per nm², or 3/4 for each (1×1) cell of the unreconstructed face", "note": "Bonds cut: 3 C–C and 1 C–Cl. It had 1 of its 2 ligands, and took 1 from other atoms.", "r²SCAN+rVV10": 5.19, "RPBE": 2.74, "rev-vdW-DF2": 4.73, "HSE06": 4.78}, {"member": "15.8 per nm², or 1 for each (1×1) cell of the unreconstructed face", "note": "Bonds cut: 2 C–C. It had 2 of its 2 ligands already.", "r²SCAN+rVV10": 6.43, "RPBE": 4.11, "rev-vdW-DF2": 6.0, "HSE06": 5.96}, {"member": "19.8 per nm², or 5/4 for each (1×1) cell of the unreconstructed face", "note": "Bonds cut: 2 C–C. It had 2 of its 2 ligands already.", "r²SCAN+rVV10": 4.58, "RPBE": 2.4, "rev-vdW-DF2": 4.66, "HSE06": 3.95}], "agreement": {"margin": 0.03, "all methods": {"on_each_member's_sign": {"agree": 6, "disagree": 0}, "on_each_pair's_order": {"agree": 14, "disagree": 0, "too_close_to_tell": 1}}, "RPBE against r²SCAN+rVV10": {"on_each_member's_sign": {"agree": 6, "disagree": 0}, "on_each_pair's_order": {"agree": 14, "disagree": 0, "too_close_to_tell": 1}, "mean_difference": -1.9, "mean_absolute_difference_as_percent_of_the_mean_size": 26.7, "mean_absolute_difference_in_changes_between_members_as_percent_of_their_mean_size": 24.0}, "rev-vdW-DF2 against r²SCAN+rVV10": {"on_each_member's_sign": {"agree": 6, "disagree": 0}, "on_each_pair's_order": {"agree": 14, "disagree": 0, "too_close_to_tell": 1}, "mean_difference": -0.0783, "mean_absolute_difference_as_percent_of_the_mean_size": 3.4, "mean_absolute_difference_in_changes_between_members_as_percent_of_their_mean_size": 15.2}, "HSE06 against r²SCAN+rVV10": {"on_each_member's_sign": {"agree": 6, "disagree": 0}, "on_each_pair's_order": {"agree": 14, "disagree": 0, "too_close_to_tell": 1}, "mean_difference": -0.247, "mean_absolute_difference_as_percent_of_the_mean_size": 4.0, "mean_absolute_difference_in_changes_between_members_as_percent_of_their_mean_size": 14.9}}}, {"quantity": "the energy to take off CCl₄(g), in eV", "methods_and_checks": ["r²SCAN+rVV10. Each value is one local removal from the lowest structure that a search found, with ligands from within 5 Å. What stays behind was only relaxed, so a value is an upper bound, and can jump by several eV between members with the atom that was within reach and how well its hole heals. All the methods share those structures, so their agreement doesn't make such a jump a trend in etching. None has been checked against a measurement. RPBE, rev-vdW-DF2 and HSE06 are single points on the r²SCAN+rVV10 structures and lattice, and of those only rev-vdW-DF2 has dispersion. The cell keeps the untreated lattice, so a modified layer can be strained. Energies have no zero-point, thermal or spin–orbit terms, and none is a barrier."], "members": [{"member": "4.0 per nm², or 1/4 for each (1×1) cell of the unreconstructed face", "note": "Bonds cut: 3 C–C and 4 C–Cl. It had none of its 4 ligands, and took 4 from other atoms. Its own record lists a doubt.", "r²SCAN+rVV10": 10.23, "RPBE": 8.35, "rev-vdW-DF2": 10.29, "HSE06": 9.93}, {"member": "7.9 per nm², or 1/2 for each (1×1) cell of the unreconstructed face", "note": "Bonds cut: 3 C–C and 4 C–Cl. It had none of its 4 ligands, and took 4 from other atoms.", "r²SCAN+rVV10": 9.76, "RPBE": 7.49, "rev-vdW-DF2": 9.98, "HSE06": 9.3}, {"member": "11.9 per nm², or 3/4 for each (1×1) cell of the unreconstructed face", "note": "Bonds cut: 3 C–C and 5 C–Cl. It had 1 of its 4 ligands, but by the net change it left 1 of those behind, and took 4 from other atoms. Its own record lists a doubt.", "r²SCAN+rVV10": 2.85, "RPBE": -0.43, "rev-vdW-DF2": 2.69, "HSE06": 2.15}, {"member": "15.8 per nm², or 1 for each (1×1) cell of the unreconstructed face", "note": "Bonds cut: 2 C–C and 3 C–Cl. It had 1 of its 4 ligands, and took 3 from other atoms.", "r²SCAN+rVV10": 5.42, "RPBE": 2.35, "rev-vdW-DF2": 5.14, "HSE06": 4.03}, {"member": "19.8 per nm², or 5/4 for each (1×1) cell of the unreconstructed face", "note": "Bonds cut: 2 C–C and 4 C–Cl. It had 2 of its 4 ligands, but by the net change it left 1 of those behind, and took 3 from other atoms.", "r²SCAN+rVV10": 1.72, "RPBE": -1.76, "rev-vdW-DF2": 1.83, "HSE06": 0.41}], "agreement": {"margin": 0.03, "all methods": {"on_each_member's_sign": {"agree": 3, "disagree": 2}, "on_each_pair's_order": {"agree": 10, "disagree": 0}}, "RPBE against r²SCAN+rVV10": {"on_each_member's_sign": {"agree": 3, "disagree": 2}, "on_each_pair's_order": {"agree": 10, "disagree": 0}, "mean_difference": -2.8, "mean_absolute_difference_as_percent_of_the_mean_size": 46.6, "mean_absolute_difference_in_changes_between_members_as_percent_of_their_mean_size": 17.6}, "rev-vdW-DF2 against r²SCAN+rVV10": {"on_each_member's_sign": {"agree": 5, "disagree": 0}, "on_each_pair's_order": {"agree": 10, "disagree": 0}, "mean_difference": -0.01, "mean_absolute_difference_as_percent_of_the_mean_size": 2.8, "mean_absolute_difference_in_changes_between_members_as_percent_of_their_mean_size": 5.3}, "HSE06 against r²SCAN+rVV10": {"on_each_member's_sign": {"agree": 5, "disagree": 0}, "on_each_pair's_order": {"agree": 10, "disagree": 0}, "mean_difference": -0.832, "mean_absolute_difference_as_percent_of_the_mean_size": 13.9, "mean_absolute_difference_in_changes_between_members_as_percent_of_their_mean_size": 12.7}}}]}